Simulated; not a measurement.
{"formula": "Y2GeTaN5", "space_group": "Cmc2_1", "property": "Seebeck coefficient against doping and temperature", "of": {"carriers": "holes"}, "method": {"name": "Boltzmann equation at a constant relaxation time, on r²SCAN's bands with spin–orbit coupling", "program": "The DFT code and BoltzTraP2 26.3.1", "known_error": "In our tests on 18 doped crystals with gaps under 1 eV in r²SCAN, it missed 76 measured coefficients by 24 μV/K in the median, and nine in ten by under 100. Our checks add no k-points between the lines that a note describes, so a value can occasionally be off by several times what they show, above all where many bands cross near an edge, as in a supercell."}, "notes": ["The undoped values hang on the gap, and the coefficient above all on the assumption that electrons and holes have the same relaxation time. At 300 K they hold only for a perfect crystal, since a real one's defects can outnumber so few carriers.", "Each mass is that of one parabolic band with as many holes and the same conductivity or Seebeck coefficient. Those are of the holes alone, and count the undoped crystal's own among them.", "The values without an axis are for grains of all orientations side by side.", "While one sign of carrier conducts, the coefficient depends on how the relaxation time changes with energy, and not on its length. The second set of values has scattering in proportion to the density of states, which in doped crystals missed measurements by more, nearly always falling short, and sometimes had the wrong sign.", "Doping only moves the Fermi level in the static crystal's bands, which is crude at 10²¹ per cm³. Phonon drag and polarons are left out, and whether the crystal can be so doped or so heated isn't calculated."], "caution": "Some of these results are doubtful; see the notes after them.", "values": {"net_doping_per_cm3": [1e+18, 1e+19, 1e+20, 1e+21], "seebeck_coefficient_microvolt_per_K": {"300 K": [477, 283, 120, 46], "600 K": [552, 396, 214, 86], "900 K": [-88, 384, 278, 123]}, "seebeck_coefficient_with_scattering_by_density_of_states_microvolt_per_K": {"300 K": [418, 225, 65, 2], "600 K": [423, 313, 130, 10], "900 K": [-293, 190, 182, 33]}, "seebeck_coefficient_by_axis_microvolt_per_K": {"a": {"300 K": [480, 286, 120, 47], "600 K": [514, 394, 212, 95], "900 K": [-252, 319, 284, 141]}, "b": {"300 K": [488, 294, 141, 55], "600 K": [606, 435, 254, 95], "900 K": [156, 457, 306, 125]}, "c": {"300 K": [471, 277, 113, 38], "600 K": [559, 380, 197, 70], "900 K": [null, 404, 258, 103]}}, "conductivity_over_relaxation_time_1e18_per_ohm_m_s": {"300 K": [0.033, 0.32, 2.9, 21], "600 K": [0.029, 0.27, 2.6, 18], "900 K": [0.13, 0.24, 2.1, 16]}, "conductivity_over_relaxation_time_by_axis_1e18_per_ohm_m_s": {"a": {"300 K": [0.034, 0.34, 3.1, 20], "600 K": [0.031, 0.28, 2.7, 19], "900 K": [0.22, 0.28, 2.2, 17]}, "b": {"300 K": [0.016, 0.15, 1.5, 20], "600 K": [0.017, 0.16, 1.6, 17], "900 K": [0.062, 0.16, 1.5, 14]}, "c": {"300 K": [0.049, 0.48, 4.1, 23], "600 K": [0.038, 0.37, 3.4, 20], "900 K": [0.11, 0.29, 2.6, 17]}}, "undoped_seebeck_coefficient_microvolt_per_K": {"300 K": -402, "600 K": -245, "900 K": -202}, "undoped_seebeck_coefficient_with_scattering_by_density_of_states_microvolt_per_K": {"300 K": -733, "600 K": -438, "900 K": -338}, "undoped_seebeck_coefficient_by_axis_microvolt_per_K": {"a": {"300 K": -729, "600 K": -426, "900 K": -330}, "b": {"300 K": null, "600 K": null, "900 K": null}, "c": {"300 K": null, "600 K": null, "900 K": null}}, "undoped_conductivity_over_relaxation_time_1e18_per_ohm_m_s": {"300 K": 8.4e-06, "600 K": 0.01, "900 K": 0.14}, "undoped_conductivity_over_relaxation_time_by_axis_1e18_per_ohm_m_s": {"a": {"300 K": 1.5e-05, "600 K": 0.018, "900 K": 0.26}, "b": {"300 K": null, "600 K": 0.0043, "900 K": 0.061}, "c": {"300 K": 7.2e-06, "600 K": 0.0083, "900 K": 0.11}}, "undoped_carriers_of_each_sign_per_cm3": {"300 K": 84000000000000.0, "600 K": 1.1e+17, "900 K": 1.8e+18}, "fermi_level_below_the_valence_band_top_eV": {"300 K": [-0.08, -0.02, 0.07, 0.26], "600 K": [-0.22, -0.1, 0.03, 0.24], "900 K": [-0.33, -0.22, -0.03, 0.2]}, "conductivity_mass_in_electron_masses": {"300 K": [0.86, 0.87, 0.96, 1.3], "600 K": [1.0, 1.0, 1.1, 1.5], "900 K": [1.3, 1.3, 1.3, 1.8]}, "seebeck_mass_in_electron_masses": {"300 K": [0.88, 0.89, 0.97, 1.6], "600 K": [1.1, 1.1, 1.2, 1.5], "900 K": [1.3, 1.3, 1.3, 1.6]}, "highest_power_factor_over_relaxation_time_1e10_W_per_m_K2_s": {"300 K": 5.6, "600 K": 16, "900 K": 25}, "doping_at_that_power_factor_per_cm3": {"300 K": 5e+20, "600 K": 5e+20, "900 K": 6e+20}, "seebeck_coefficient_at_that_power_factor_microvolt_per_K": {"300 K": 66, "600 K": 120, "900 K": 150}, "with_a_coefficient_of_at_least_100_microvolt_per_K": {"highest_power_factor_over_relaxation_time_1e10_W_per_m_K2_s": {"300 K": 4.3}, "doping_at_that_power_factor_per_cm3": {"300 K": 2e+20}, "seebeck_coefficient_at_that_power_factor_microvolt_per_K": {"300 K": 101}}, "gap_of_these_bands_eV": 0.62}, "structure": {"cell": {"a": 3.16, "b": 13.604, "c": 10.119}, "sites": [["Y", "4a", 0, 0.1177, 0], ["Y", "4a", 0, 0.1297, 0.4322], ["Ge", "4a", 0, 0.4918, 0.2387], ["Ta", "4a", 0, 0.2249, 0.7072], ["N", "4a", 0, 0.0587, 0.6672], ["N", "4a", 0, 0.2854, 0.0694], ["N", "4a", 0, 0.2959, 0.342], ["N", "4a", 0, 0.3705, 0.7017], ["N", "4a", 0, 0.4998, 0.4209]], "relaxed_in": "r²SCAN", "starting_structure": "a calculated one from the Alexandria database"}, "ground_state": {"method": "r²SCAN", "program": "dft", "energy_above_hull_meV_per_atom": 0, "magnetic_order": "none"}, "notes_on_the_results": {"notes": ["The undoped crystal's own electrons and holes change the coefficient by 10 μV/K or more up to 10¹⁸ per cm³ at 600 K and up to 10¹⁹ at 900 K, and the second set's often at heavier doping and lower temperature too. Those values, of which some even have their sign reversed, hang on the gap, and on giving electrons and holes the same relaxation time. r²SCAN usually makes a gap too narrow. HSE06 gives these bands a gap of 1.14 eV.", "The bands have a gap of 0.62 eV, against a gap of 0.62 eV without spin–orbit coupling.", "Within 0.3 eV of their top, the valence bands have maxima at Γ (one valley) and at Γ (one valley, 0.16 eV lower).", "The sums count the calculated bands' states within 1.2 eV of the band edges, with BoltzTraP2's limit on the Fermi function's argument (fd._FD_XMAX) set to 60. For the second set, our script finds the mean squared velocity at each energy in bins of 0.005 meV, on up to eight randomly shifted k-meshes.", "BoltzTraP2 interpolated the bands from 813 k-points that symmetry leaves distinct, and misses further points near the edges by about 1 meV. The crystal's lattice planes lie up to 10.1 Å apart, so each k-point near a band edge was put on a line of 16 across the zone, at right angles to those planes. As a check, the sums were repeated with lines of half as many, and with a Fourier series that is smoother from one line to the next, each time with other random shifts. That changes the given tables of Seebeck coefficients and conductivities by 5% or less, with a coefficient's size taken as at least 86 μV/K and at most 500. Any that it changes by over 5%, or doesn't give, is null, as is an axis's coefficient wherever its conductivity is. So is any mass or power factor that rests on one, or itself changes by over 10%, or whose best doping isn't settled.", "The highest power factor is sought among the dopings of 10¹⁷ to 10²¹ per cm³ that give the coefficient the carriers' own sign, and leave the Fermi level within 0.5 eV of the gap. At 300 K its coefficient is under 100 μV/K in size, so the carriers' own conduction of heat would leave a poor thermoelectric.", "The remaining notes are on the crystal's structure and ground state.", "At its size, the gap in r²SCAN is typically 20 to 40% too narrow, by our tests, and can be under half the real one."]}, "run_times": {"this_property": ["r²SCAN+SOC single point with band energies, 4 runs (18 atoms, 120 k-points): from 32 s (bands at 48 k-points) to 52 s (bands at 87 k-points) on 16 vCPUs, summing to 3.0 min.", "r²SCAN+SOC single point with band energies, 3 runs (18 atoms, 120 k-points): from 1.8 min to 7.5 min (both of those: bands at 197 k-points) on 16 vCPUs (Intel Xeon), summing to 13 min.", "BoltzTraP2, band interpolation and Boltzmann transport, 3 runs (18 atoms, 20 bands): from 36 s to 69 s (both of those: 813 irreducible k-points) on 4 vCPUs (AMD EPYC), summing to 2.4 min.", "BoltzTraP2, band interpolation and search for valleys (18 atoms, 20 bands, 227 irreducible k-points): 8 s on 4 vCPUs (Intel Xeon).", "Together these used 4.5 vCPU-hours."]}}